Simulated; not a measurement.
{"formula": "MnCo3Ga2", "space_group": "P-3m1", "property": "relaxed structure and formation energy", "method": {"name": "r²SCAN", "program": "dft", "known_error": "On magnetic metals in our tests, it missed measured formation enthalpies by 0.08 eV per atom and volumes by 2% on average. Its competing phases and elements may have used one too. Put on one zero, their energies agreed within 0.13 meV per atom in nine of ten, but about one magnetic run in fifty ended in another state."}, "notes": ["A learned potential took the relaxation's first steps, and DFT finished it. No distortion of lower symmetry was looked for, except any that an order of spins or orbitals brings, so the crystal may be unstable against one.", "The hull is built from a list of measured and predicted phases of these elements, in the same method. Most of those were relaxed by a learned potential and then loosely by DFT, which in a few left the potential's cell as it was.", "In our tests the cohesive energies of 22 transition metals missed by 0.4 eV per atom on average, and a compound carries its elements' errors in proportion.", "The states at the Fermi level are averaged over about 0.1 eV.", "A label such as Co1 counts that element's sites, in the structure's order.", "The formation energy is relative to antiferromagnetic δ-Mn (lower in r²SCAN than its usual form), ferromagnetic fcc Co (lower in r²SCAN than its usual form) and α-Ga.", "r²SCAN puts the magnetic metals Cr, Fe and Co too low in energy beside many of their compounds, so one that has been made can seem unstable, most of all where that element is among its competing phases. In our tests, the formation energies of CoSb, Co₂P, Zr₂Co, HfCo₂, FeGe, FeSi and Cr₃Si lay about 0.1 to 0.2 eV per atom above measured ones, but those of Pt's alloys with Cr or Fe (CrPt₃, FePt, FePt₃ and Fe₃Pt) lay about as far below.", "r²SCAN can give a metal moments that are too large, or that the real one lacks, and can choose the wrong order."], "values": {"formation_energy_eV_per_atom": -0.219, "energy_above_hull_meV_per_atom": 0, "cohesive_energy_eV_per_atom": 4.07, "band_gap_eV": 0.0, "states_at_fermi_level_per_eV_per_atom": 0.59, "unenhanced_sommerfeld_coefficient_mJ_per_K2_per_mol_of_atoms": 1.38, "density_g_per_cm3": 8.85, "volume_Å3_per_atom": 11.61, "magnetic_order": "antiferromagnetic", "kind_of_order_is_decided_in_this_method": true, "net_moment_μB_per_formula_unit": 0.0, "dimensions_of_bonding": 3, "is_polar": false, "nearest_neighbours_Å": {"Co–Ga": 2.4, "Mn–Co": 2.45}, "neighbours": {"Mn": "8 Co at 2.45 to 2.52 Å and 6 Ga (3 at 2.81 and 3 at 2.84 Å)", "Co1": "5 Ga (4 at 2.43 and 1 at 2.52 Å), 3 Mn at 2.49 Å and 6 Co (3 at 2.85 and 3 at 2.88 Å)", "Co2": "7 Ga (3 at 2.46, 3 at 2.51 and 1 at 2.53 Å), 1 Mn at 2.52 Å and 6 Co (3 at 2.81 and 3 at 2.85 Å)", "Co3": "4 Ga (1 at 2.40 and 3 at 2.47 Å), 4 Mn (1 at 2.45 and 3 at 2.47 Å) and 6 Co (3 at 2.84 and 3 at 2.88 Å)", "Ga1": "8 Co (6 at 2.47 and 2 at 2.52 Å) and 6 Mn at 2.84 Å", "Ga2": "8 Co (2 at 2.43 and 6 at 2.46 Å) [cube]", "Ga3": "8 Co at 2.40 to 2.53 Å and 3 Mn at 2.81 Å"}, "shortest_distances_of_other_pairs_Å": {"Ga–Ga": 2.9}, "lowest_mixture_of_other_formulas": [{"formula": "Mn2Co5Ga3", "space_group": "R-3m", "share_of_atoms": 0.833, "formation_energy_eV_per_atom": -0.221, "structure_is_by_analogy": true}, {"formula": "CoGa", "space_group": "Pm-3m", "share_of_atoms": 0.167, "formation_energy_eV_per_atom": -0.189, "structure_is_from": "the Materials Project"}], "energy_above_that_mixture_meV_per_atom": -3}, "structure": {"cell": {"a": 4.032, "c": 9.896}, "sites": [["Mn", "2d", "1/3", "2/3", 0.1651], ["Co", "2c", 0, 0, 0.2544], ["Co", "2d", "1/3", "2/3", 0.4201], ["Co", "2d", "1/3", "2/3", 0.9176], ["Ga", "1a", 0, 0, 0], ["Ga", "1b", 0, 0, 0.5], ["Ga", "2d", "1/3", "2/3", 0.6754]], "relaxed_in": "r²SCAN", "before_relaxation": {"source": "a guess, made by putting other elements into another crystal's structure, and relaxing or resizing it with learned potentials", "space_group": "P-3m1", "cell": {"a": 4.02, "c": 9.873}, "sites": [["Mn", "2d", "1/3", "2/3", 0.1655], ["Co", "2c", 0, 0, 0.2535], ["Co", "2d", "1/3", "2/3", 0.42], ["Co", "2d", "1/3", "2/3", 0.9176], ["Ga", "1a", 0, 0, 0], ["Ga", "1b", 0, 0, 0.5], ["Ga", "2d", "1/3", "2/3", 0.6731]]}}, "notes_on_the_results": {"notes": ["Another structure of this formula, one from Alexandria in space group Cmmm, lies 14 meV per atom above the crystal.", "The relaxed crystal is itself among the listed phases, one built by analogy with a form of TiCo₃Ga₂."]}, "run_times": {"relaxation_and_ground_state": ["The learned potential PET-OMat, first guess at the structure, which DFT may not use (12 atoms): 8 s on 4 vCPUs (Intel Xeon).", "r²SCAN single point, 3 runs (12 atoms, spin-polarised): from 17 s (72 k-points) to 42 s (400 k-points, light settings) on 4 vCPUs (AMD EPYC), summing to 88 s.", "r²SCAN single point, 10 runs (spin-polarised): from 19 s (12 atoms, 576 k-points) to 53 s (24 atoms, 200 k-points, light settings) on 16 vCPUs (AMD EPYC), summing to 5.7 min.", "r²SCAN relaxation, 4 runs (spin-polarised): from 21 s (12 atoms, 243 k-points, 6 steps) to 55 s (24 atoms, 144 k-points, 6 steps) on 16 vCPUs (AMD EPYC), summing to 2.0 min.", "r²SCAN single point, with its SCF unconverged, 10 runs (12 atoms, 400 k-points, spin-polarised, light settings): 3.8 to 7.8 min each on 4 vCPUs (AMD EPYC), summing to 64 min.", "r²SCAN single point, with its SCF unconverged, 7 runs (24 atoms, 200 k-points, spin-polarised, light settings): 5.0 to 8.5 min each on 16 vCPUs (AMD EPYC), summing to 44 min.", "r²SCAN single point, 18 runs (spin-polarised, light settings): from 64 s to 9.2 min (both of those: 24 atoms, 200 k-points) on 16 vCPUs (AMD EPYC), summing to 57 min.", "r²SCAN single point, 7 runs (12 atoms, 400 k-points, spin-polarised, light settings): 72 s to 4.1 min each on 4 vCPUs (AMD EPYC), summing to 20 min.", "r²SCAN single point, 9 runs (24 atoms, 200 k-points, spin-polarised, light settings): 5.9 to 18 min each on 32 vCPUs, summing to 2.0 h.", "r²SCAN single point with band energies (24 atoms, 288 k-points, bands at 115 k-points, spin-polarised): 57 s on 16 vCPUs (AMD EPYC).", "Together these used 98 vCPU-hours."]}}